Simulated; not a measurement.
{"formula": "Ca9Ge3N2", "space_group": "P-3m1", "property": "relaxed structure and formation energy", "method": {"name": "r²SCAN", "program": "dft", "known_error": "On alloys and other crystals with few anions or none in our tests, it missed measured formation enthalpies by 0.05 eV per atom and volumes by 1.5% on average. Its competing phases and elements may have used one too. Put on one zero, their energies agreed within 0.13 meV per atom in nine of ten, but about one magnetic run in fifty ended in another state."}, "notes": ["A learned potential took the relaxation's first steps, and DFT finished it. No distortion of lower symmetry was looked for, except any that an order of spins or orbitals brings, so the crystal may be unstable against one.", "The hull is built from a list of measured and predicted phases of these elements, in the same method. Most of those were relaxed by a learned potential and then loosely by DFT, which in a few left the potential's cell as it was.", "The states at the Fermi level are averaged over about 0.1 eV.", "A label such as Ca1 counts that element's sites, in the structure's order.", "The formation energy is relative to fcc Ca, diamond Ge and N₂ molecules.", "Our list of phases has no other structure of this formula, so none was compared.", "r²SCAN can give a metal moments that are too large, or that the real one lacks, and can choose the wrong order."], "values": {"formation_energy_eV_per_atom": -0.813, "energy_above_hull_meV_per_atom": 1, "cohesive_energy_eV_per_atom": 3.67, "band_gap_eV": 0.0, "states_at_fermi_level_per_eV_per_atom": 0.45, "unenhanced_sommerfeld_coefficient_mJ_per_K2_per_mol_of_atoms": 1.06, "density_g_per_cm3": 3.02, "volume_Å3_per_atom": 23.84, "magnetic_order": "ferromagnetic", "kind_of_order_is_decided_in_this_method": true, "net_moment_μB_per_formula_unit": 0.95, "dimensions_of_bonding": 3, "is_polar": false, "nearest_neighbours_Å": {"Ca–N": 2.29, "Ca–Ge": 3.38}, "neighbours": {"Ca1": "2 N at 2.41 Å (180° apart), 8 Ca (4 at 3.32 and 4 at 3.40 Å) and 4 Ge (2 at 3.40 and 2 at 3.45 Å)", "Ca2": "1 N at 2.29 Å, 4 Ca (2 at 3.26 and 2 at 3.32 Å) and 4 Ge (2 at 3.38 and 2 at 3.40 Å)", "Ge1": "12 Ca (6 at 3.38 and 6 at 3.40 Å) [cuboctahedron]", "Ge2": "12 Ca (3 at 3.38, 6 at 3.40 and 3 at 3.45 Å) [cuboctahedron]", "N": "6 Ca (3 at 2.29 and 3 at 2.41 Å) [NCa₆ octahedron]"}, "lowest_mixture_of_other_formulas": [{"formula": "Ca6Ge2N", "space_group": "P2_1/c", "share_of_atoms": 0.643, "formation_energy_eV_per_atom": -0.785, "structure_is_from": "Alexandria"}, {"formula": "Ca3GeN", "space_group": "Pm-3m", "share_of_atoms": 0.357, "formation_energy_eV_per_atom": -0.866, "structure_is_from": "the Materials Project"}], "energy_above_that_mixture_meV_per_atom": 1}, "structure": {"cell": {"a": 6.795, "c": 8.347}, "sites": [["Ca", "3e", 0.5, 0, 0], ["Ca", "6i", 0.1733, 0.8267, 0.3235], ["Ge", "1a", 0, 0, 0], ["Ge", "2d", "1/3", "2/3", 0.66], ["N", "2d", "1/3", "2/3", 0.168]], "relaxed_in": "r²SCAN", "before_relaxation": {"source": "a calculated one from the Alexandria database", "space_group": "P-3m1", "cell": {"a": 6.842, "c": 8.402}, "sites": [["Ca", "3e", 0.5, 0, 0], ["Ca", "6i", 0.1733, 0.8267, 0.3237], ["Ge", "1a", 0, 0, 0], ["Ge", "2d", "1/3", "2/3", 0.6598], ["N", "2d", "1/3", "2/3", 0.1683]]}}, "notes_on_the_results": {"notes": ["The relaxed crystal is itself among the listed phases, one from Alexandria."]}, "run_times": {"relaxation_and_ground_state": ["The learned potential PET-MAD, first guess at the structure, which DFT may not use (14 atoms): 9 s on 4 vCPUs (AMD EPYC).", "r²SCAN single point, 3 runs (14 atoms): from 11 s (135 k-points, light settings) to 26 s (288 k-points) on 4 vCPUs (AMD EPYC), summing to 50 s.", "r²SCAN single point, 9 runs (spin-polarised): from 6 s (14 atoms, 135 k-points, light settings) to 34 s (28 atoms, 72 k-points, light settings) on 16 vCPUs (AMD EPYC), summing to 2.2 min.", "r²SCAN relaxation, 2 runs (14 atoms, 144 k-points, 5 steps): 10 s and 22 s (spin-polarised) on 16 vCPUs (AMD EPYC).", "r²SCAN single point with band energies (14 atoms, 288 k-points, bands at 104 k-points, spin-polarised): 23 s on 16 vCPUs (AMD EPYC).", "Together these used 54 vCPU-minutes."]}}